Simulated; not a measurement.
{"formula": "BiCdCl", "space_group": "Cm", "property": "relaxed structure and formation energy", "method": {"name": "r²SCAN+rVV10", "program": "our DFT code", "known_error": "On layered crystals in our tests, it missed measured formation enthalpies by 0.08 eV per atom and volumes by 1.9% on average. Its competing phases and elements may have used any of our builds. Put on one zero, their energies agreed within 0.13 meV per atom in nine of ten, but about one magnetic run in fifty ended in another state."}, "notes": ["A learned potential took the relaxation's first steps, and DFT finished it. No distortion of lower symmetry was looked for, except any that an order of spins or orbitals brings, so the crystal may be unstable against one.", "The values with spin–orbit coupling rest on a further run, with no atom moved. All the others leave it out. In our tests on six compounds, our DFT code and VASP differed by 0.01 eV per atom on average in the coupling's effect on the formation energy.", "The hull is built from a list of measured and predicted phases of these elements, in the same method. Most of those were relaxed by a learned potential and then loosely by DFT, which in a few left the potential's cell as it was.", "Without spin–orbit coupling, which lowers free atoms of Tl, Pb, Bi and Po, the cohesive energy is too high.", "A label such as Bi1 counts that element's sites, in the structure's order.", "The formation energy is relative to rhombohedral Bi, hcp Cd and Cl₂ molecules.", "Our list of phases has no other structure of this formula, so none was compared.", "Its two gaps alone don't show whether spin–orbit coupling has inverted the bands.", "Without spin–orbit coupling, the gap in r²SCAN+rVV10 of a compound of Pb, Bi or Po can be far wider than the real one, as it is in PbTe and Bi₂Te₃.", "With spin–orbit coupling a gap in r²SCAN+rVV10 is usually too narrow, unless the bands are inverted, so it needn't be nearer the real one than the gap without."], "caution": "Some of these results are doubtful; see the notes after them.", "values": {"formation_energy_eV_per_atom": -0.627, "energy_above_hull_meV_per_atom": 88, "cohesive_energy_eV_per_atom": 2.36, "band_gap_eV": 0.62, "gap_is_direct": false, "least_direct_gap_eV": 0.87, "density_g_per_cm3": 6.53, "volume_Å3_per_atom": 30.25, "magnetic_order": "none", "formation_energy_with_spin_orbit_eV_per_atom": -0.609, "band_gap_with_spin_orbit_eV": 0.16, "least_direct_gap_with_spin_orbit_eV": 0.31, "dimensions_of_bonding": 2, "is_polar": true, "nearest_neighbours_Å": {"Cd–Cl": 2.59, "Bi–Cd": 2.8}, "neighbours": {"Bi1": "2 Cd at 2.84 and 3.68 Å and 2 Bi at 2.98 Å", "Bi2": "2 Cd at 2.80 and 2.94 Å and 2 Bi at 2.98 Å", "Cd1": "2 Cl at 2.77 Å and 2 Bi at 2.84 and 2.94 Å [CdCl₂Bi₂, with angles of 85, 101, 116 and 144°; 2 more Cl at 3.43 Å]", "Cd2": "3 Cl (2 at 2.59 and 1 at 2.63 Å) and 2 Bi at 2.80 and 3.68 Å [CdCl₃, with angles of 92 and 112°]", "Cl1": "3 Cd (1 at 2.63 and 2 at 2.77 Å)", "Cl2": "2 Cd at 2.59 Å (112° apart)"}, "shortest_distances_of_other_pairs_Å": {"Cd–Cd": 3.88}, "lowest_mixture_of_other_formulas": [{"formula": "CdCl2", "space_group": "R-3m", "share_of_atoms": 0.5, "formation_energy_eV_per_atom": -1.429, "structure_is_from": "the Materials Project"}, {"formula": "Bi", "share_of_atoms": 0.333}, {"formula": "Cd", "share_of_atoms": 0.167}], "energy_above_that_mixture_meV_per_atom": 88}, "structure": {"cell": {"a": 13.331, "b": 4.282, "c": 7.495, "beta": 121.96}, "sites": [["Bi", "2a", 0, 0, 0], ["Bi", "2a", 0.3236, 0, 0.7577], ["Cd", "2a", 0.0995, 0, 0.7464], ["Cd", "2a", 0.3213, 0, 0.3824], ["Cl", "2a", 0.5412, 0, 0.4742], ["Cl", "2a", 0.7702, 0, 0.1564]], "relaxed_in": "r²SCAN+rVV10", "before_relaxation": {"source": "a calculated one from the Alexandria database", "space_group": "Cm", "cell": {"a": 13.474, "b": 4.279, "c": 8.01, "beta": 117.94}, "sites": [["Bi", "2a", 0, 0, 0], ["Bi", "2a", 0.3347, 0, 0.7707], ["Cd", "2a", 0.115, 0, 0.7747], ["Cd", "2a", 0.3439, 0, 0.4227], ["Cl", "2a", 0.5587, 0, 0.5116], ["Cl", "2a", 0.7813, 0, 0.2092]]}}, "notes_on_the_results": {"notes": ["With a gap as narrow as this crystal's, r²SCAN+rVV10 can put the wrong valley lowest, as it does in Ge.", "Through its 2 Cl, Cd1 shares corners with 4 Cd (Cd–Cl–Cd 92 to 101°). Through its 3 Cl, Cd2 shares corners with 4 Cd (Cd–Cl–Cd 92 to 112°). That count leaves out Bi.", "The strongest bonds, judged by their lengths, form layers, and the shortest contact between those is Cd–Cl at 3.43 Å.", "No moments survive from a start with parallel spins.", "The band gap is indirect, from a point near k = (0.83, 0, −0.25) to a point near k = (0.57, 0, 0.08). At their nearest, the two edges' k-points lie 0.28 Å⁻¹ apart. The least direct gap lies at a point near k = (0.61, 0, 0.02). Here k is in the reciprocal axes of the conventional cell."]}, "run_times": {"relaxation_and_ground_state": ["The learned potential PET-MAD, first guess at the structure, which DFT may not use (6 atoms): 12 s on 4 vCPUs (AMD EPYC).", "Our DFT code, r²SCAN+rVV10 single point, 3 runs (6 atoms): from 10 s (72 k-points) to 25 s (288 k-points) on 4 vCPUs (Intel Xeon), summing to 51 s.", "Our DFT code, r²SCAN+rVV10 relaxation, 2 runs (6 atoms): 16 s (225 k-points, 6 steps) and 23 s (108 k-points, 10 steps) on 16 vCPUs (Intel Xeon).", "Our DFT code, r²SCAN+rVV10 single point with band energies (6 atoms, 135 k-points, bands at 182 k-points): 14 s on 16 vCPUs (Intel Xeon).", "Our DFT code, r²SCAN+rVV10 single point with band energies, 3 runs (6 atoms, 135 k-points): from 16 s (bands at 10 k-points) to 21 s (bands at 62 k-points) on 4 vCPUs (Intel Xeon), summing to 56 s.", "Our DFT code, r²SCAN+rVV10+SOC single point with band energies, 2 runs (6 atoms, 72 k-points): 12 s (with a search for the band edges over many further k-points) and 15 s (bands at 12 k-points) on 16 vCPUs (Intel Xeon).", "Together these used 29 vCPU-minutes."]}}